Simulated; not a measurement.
{"formula": "CsNa2InBr6", "space_group": "R3", "property": "relaxed structure and formation energy", "method": {"name": "r²SCAN+rVV10", "program": "dft"}, "notes": ["DFT took every step of the relaxation. No distortion of lower symmetry was looked for, except any that an order of spins or orbitals brings, so the crystal may be unstable against one.", "The hull is built from a list of measured and predicted phases of these elements, in the same method. Most of those were relaxed by a learned potential and then loosely by DFT, which in a few left the potential's cell as it was.", "A label such as Na1 counts that element's sites, in the structure's order.", "The formation energy is relative to bcc Cs, bcc Na, fcc In and solid Br₂.", "Our list of phases has no other structure of this formula, so none was compared.", "The gap of a halide in r²SCAN+rVV10 is typically 25 to 35% too narrow, by our tests."], "values": {"formation_energy_eV_per_atom": -1.504, "energy_above_hull_meV_per_atom": 67, "cohesive_energy_eV_per_atom": 2.96, "band_gap_eV": 3.08, "gap_is_direct": false, "least_direct_gap_eV": 3.14, "density_g_per_cm3": 3.94, "volume_Å3_per_atom": 32.62, "magnetic_order": "none", "dimensions_of_bonding": 3, "is_polar": true, "nearest_neighbours_Å": {"In–Br": 2.71, "Na–Br": 2.89, "Cs–Br": 3.43}, "neighbours": {"Cs": "9 Br (3 at 3.43, 3 at 3.90 and 3 at 4.15 Å) [3 more Br at 4.70 Å]", "Na1": "6 Br (3 at 2.89 and 3 at 3.01 Å)", "Na2": "6 Br (3 at 2.92 and 3 at 3.00 Å)", "In": "6 Br at 2.71 Å [InBr₆ octahedron, angles 83 to 102°]", "Br1": "1 In at 2.71 Å, 2 Na at 2.92 and 3.01 Å and 1 Cs at 3.90 Å", "Br2": "1 In at 2.71 Å, 2 Na at 2.89 and 3.00 Å and 2 Cs at 3.43 and 4.15 Å"}, "shortest_distances_of_other_pairs_Å": {"Na–In": 3.85}, "lowest_mixture_of_other_formulas": [{"formula": "Cs3In2Br9", "space_group": "P6_3/mmc", "share_of_atoms": 0.467, "formation_energy_eV_per_atom": -1.537, "structure_is_from": "Alexandria"}, {"formula": "NaBr", "space_group": "Fm-3m", "share_of_atoms": 0.4, "formation_energy_eV_per_atom": -1.8, "structure_is_from": "the Materials Project"}, {"formula": "InBr3", "space_group": "C2/m", "share_of_atoms": 0.133, "formation_energy_eV_per_atom": -1.007, "structure_is_from": "the Materials Project"}], "energy_above_that_mixture_meV_per_atom": 67}, "structure": {"cell": {"a": 7.434, "c": 20.443}, "sites": [["Cs", "3a", 0, 0, 0], ["Na", "3a", 0, 0, 0.2081], ["Na", "3a", 0, 0, 0.7348], ["In", "3a", 0, 0, 0.5466], ["Br", "9b", 0.0122, 0.3097, 0.473], ["Br", "9b", 0.1231, 0.7776, 0.2967]], "relaxed_in": "r²SCAN+rVV10", "before_relaxation": {"source": "a calculated one from the Alexandria database", "space_group": "R3", "cell": {"a": 7.641, "c": 21.065}, "sites": [["Cs", "3a", 0, 0, 0], ["Na", "3a", 0, 0, 0.2046], ["Na", "3a", 0, 0, 0.7274], ["In", "3a", 0, 0, 0.537], ["Br", "9b", 0.0094, 0.3059, 0.4661], ["Br", "9b", 0.1143, 0.7602, 0.2865]]}}, "notes_on_the_results": {"notes": ["Through its 6 Br, Na1 shares edges with 3 In, and corners with 6 Na (Na–Br–Na 121 to 164°). Through its 6 Br, Na2 shares a face with 1 In, and corners with 6 Na (Na–Br–Na 121 to 164°) and 3 In. Through its 6 Br, In shares a face with 1 Na, edges with 3 Na, and corners with 3 Na. That count leaves out Cs.", "No moments survive from a start with parallel spins.", "The band gap is indirect, from the zone-boundary point k = (0, 0, 1.5) to Γ. The least direct gap lies at Γ. Here k is in the reciprocal axes of the conventional cell."], "on_the_method": {"known_error": "On compounds with a large volume per atom in our tests, it missed measured formation enthalpies by 0.06 eV per atom and volumes by 1.7% on average. Its competing phases and elements may have used any of our builds. Put on one zero, their energies agreed within 0.13 meV per atom in nine of ten, but about one magnetic run in fifty ended in another state."}}, "run_times": {"relaxation_and_ground_state": ["The learned potential PET-MAD, first guess at the structure, which DFT may not use (10 atoms): 17 s on 4 vCPUs (AMD EPYC).", "r²SCAN+rVV10 single point, 4 runs (10 atoms): from 9 s (3×3×3 k-mesh, spin-polarised) to 23 s (5×5×5 k-mesh) on 4 vCPUs (Intel Xeon), summing to 65 s.", "r²SCAN+rVV10 relaxation, 3 runs (10 atoms): from 16 s (25 k-points, 5 steps) to 20 s (3×3×3 k-mesh, 4 steps) on 4 vCPUs (Intel Xeon), summing to 53 s.", "r²SCAN+rVV10 single point with band energies (10 atoms, 3×3×3 k-mesh, bands at 51 k-points): 11 s on 16 vCPUs (Intel Xeon).", "r²SCAN+rVV10 single point with band energies (10 atoms, 3×3×3 k-mesh, bands at 6 k-points): 9 s on 4 vCPUs (Intel Xeon).", "Together these used 13 vCPU-minutes."]}}